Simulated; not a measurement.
{"formula": "BaBiO3", "space_group": "R3", "property": "refractive index and optical absorption", "method": {"name": "r²SCAN by independent particles, moved to HSE06's gap, without excitons, local fields, phonons or spin–orbit coupling", "program": "dft", "known_error": "In our tests on 54 crystals with direct gaps over 1.2 eV, it missed the refractive index measured below the gap by 3% on average, while Abbe numbers were about a quarter too high, and absorption near the edge was often only half the measured."}, "notes": ["If p, d or f levels of Bi form a band edge, spin–orbit coupling mixes them, which can brighten a weak or forbidden transition, though not one that parity forbids.", "The onsets share the error of HSE06's gap. In our tests on 150 semiconductors to which it gave 1 to 4 eV, HSE06 missed the measured gap by 0.3 eV on average, and was up to about 1 eV too narrow in ionic ones.", "Coordinates of k are in the reciprocal axes of the conventional cell.", "The remaining notes are on the crystal's structure and ground state.", "The gap in r²SCAN is typically 20 to 30% too narrow, by our tests."], "caution": "The crystal's structure or ground state is in some doubt; see the notes after the results.", "structure": {"cell": {"a": 6.119, "c": 16.812}, "sites": [["Ba", "3a", 0, 0, 0], ["Ba", "3a", 0, 0, 0.2595], ["Bi", "3a", 0, 0, 0.4737], ["Bi", "3a", 0, 0, 0.7827], ["O", "9b", 0.0659, 0.3884, 0.5281], ["O", "9b", 0.0804, 0.7446, 0.3841]], "relaxed_in": "r²SCAN", "starting_structure": "a calculated one from the Alexandria database"}, "values": {"refractive_index_at_long_wavelengths": 2.14, "electronic_permittivity": 4.58, "refractive_index_at_589_nm": 2.28, "refractive_index_at_589_nm_by_polarisation": {"across c": 2.35, "along c": 2.14}, "birefringence_at_long_wavelengths": 0.13, "birefringence_at_589_nm": 0.211, "abbe_number": 6.6, "onset_of_direct_absorption_at_1_per_μm_eV": 2.85, "onset_above_band_gap_eV": 0.09, "onset_of_direct_absorption_at_10_per_μm_eV": 2.85, "direct_absorption_at_589_nm_per_μm": 0, "efficiency_of_an_ideal_solar_cell_0.5_μm_thick_by_direct_absorption_percent": 4.9}, "measured": ["Measured on BaBiO3 (C2/m): electronic permittivity 7 (fit of reflectivity spectra).", "Measured on BaBiO3 (C2/m): electronic permittivity 5.7."], "ground_state": {"method": "r²SCAN", "program": "dft", "energy_above_hull_meV_per_atom": 91, "magnetic_order": "none"}, "notes_on_the_results": {"notes": ["Every transition is moved up by 0.77 eV, which makes the least direct gap 2.85 eV, as in HSE06. The band gap in HSE06 is 2.76 eV, and without phonons nothing is absorbed between the two.", "The transition across r²SCAN's least direct gap, at a point near k = (0.56, −0.42, 0.96), is weak: its Kane energy 2|p|²/m is 0.54 eV, as a mean over polarisations (0.78 across c and 0.05 along c). No transition at that point up to 3.0 eV higher has a mean Kane energy of 1 eV. But absorption is strong just above that gap, so the transition across the least direct gap doesn't describe the edge.", "Up to 10 eV, the mean ε₂, smoothed by 0.1 eV, has peaks of 4.3 at 3.0 eV, 2.6 at 5.0 eV, 8.8 at 7.0 eV and 3.7 at 9.0 eV.", "Sunlight (AM1.5G) offers 3.4 mA/cm² above the band gap of 2.76 eV, of which a film 500 nm thick on a mirror, with no reflection at its front, absorbs 2.2 by direct transitions. With only the radiative loss of a perfect absorber with that gap, a film's efficiency would be 4.9%.", "The remaining notes are on the crystal's structure and ground state.", "The crystal lies 91 meV per atom above another structure of this formula, a measured one (COD 2100570) in space group C2/m."]}, "run_times": {"this_property": ["HSE06 single point with band energies (10 atoms, 4×4×4 k-mesh, bands at 2 k-points): 32 s on 16 vCPUs (Intel Xeon).", "r²SCAN single point with independent-particle optics (10 atoms, 98 k-points, 90 bands, k·p interpolation between the k-points): 54 s on 4 vCPUs (Intel Xeon).", "r²SCAN single point with independent-particle optics (10 atoms, 98 k-points, 1 k-point for the optics, 27 empty bands): 26 s on 4 vCPUs (Intel Xeon).", "Together these used 14 vCPU-minutes."]}}